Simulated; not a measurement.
{"formula": "Sr5Ca3Mn4Fe4O24", "space_group": "Cm", "property": "magnetic ground state among collinear orders", "method": {"name": "r²SCAN+U (U = 1.7 eV on Mn and 2.5 eV on Fe)", "program": "dft", "known_error": "On oxides and halides with a U in our tests, it told rightly whether a magnet has a net moment or is an antiferromagnet in 158 of 184, missed measured ordered moments by 0.3 μB on average, and gave an order to 10 of 11 that really have none. Its competing phases and elements may have used any of our builds. Put on one zero, their energies agreed within 0.13 meV per atom in nine of ten, but about one magnetic run in fifty ended in another state."}, "notes": ["The moments are spins alone, and a site's is that within a sphere whose radius is about 0.4 of its atom's shortest bond.", "A label such as Mn1 counts that element's sites, in the structure's order.", "The polarisation is averaged over about 0.1 eV.", "Moments that are too large can reverse the polarisation's sign, as they do in iron."], "caution": "Some of these results are doubtful; see the notes after them.", "structure": {"cell": {"a": 10.816, "b": 10.743, "c": 7.58, "beta": 90.01}, "sites": [["Sr", "2a", 0.0011, 0, -0.0006], ["Sr", "2a", -0.0001, 0, 0.4979], ["Sr", "2a", 0.5, 0, 0], ["Sr", "4b", 0.2483, 0.2501, -0.0005], ["Ca", "2a", 0.4975, 0, 0.4968], ["Ca", "4b", 0.2494, 0.2482, 0.4967], ["Mn", "2a", 0.2499, 0, 0.252], ["Mn", "2a", 0.25, 0, 0.7457], ["Mn", "4b", 0.4994, 0.2492, 0.2518], ["Fe", "2a", 0.748, 0, 0.2516], ["Fe", "2a", 0.7475, 0, 0.7459], ["Fe", "4b", 0.4994, 0.2492, 0.7458], ["O", "2a", 0.2685, 0, -0.0009], ["O", "2a", 0.2296, 0, 0.4979], ["O", "2a", 0.7232, 0, 0.502], ["O", "2a", 0.7674, 0, 0.995], ["O", "4b", 0.1226, 0.3749, 0.2319], ["O", "4b", 0.1244, 0.3769, 0.7666], ["O", "4b", 0.1253, 0.1249, 0.2321], ["O", "4b", 0.1251, 0.1247, 0.7642], ["O", "4b", 0.3698, 0.3733, 0.7225], ["O", "4b", 0.3742, 0.1242, 0.7179], ["O", "4b", 0.3744, 0.1242, 0.2792], ["O", "4b", 0.3722, 0.3713, 0.2742], ["O", "4b", 0.5265, 0.2474, 0.4975], ["O", "4b", 0.4816, 0.2495, -0.0004]], "relaxed_in": "r²SCAN+U (U = 1.7 eV on Mn and 2.5 eV on Fe)", "starting_structure": "a calculated one from the Materials Project"}, "values": {"magnetic_order": "ferrimagnetic", "kind_of_order_is_decided_in_this_method": true, "net_moment_μB_per_formula_unit": 22.01, "magnetisation_T": 0.58, "site_moments_μB": {"Mn1": -2.5, "Mn2": 2.75, "Mn3": 2.74, "Fe1": 3.53, "Fe2": 3.25, "Fe3": 3.5, "O2": -0.03, "O3": 0.03, "O4": 0.04, "O6": 0.03, "O9": 0.04}, "spin_polarisation_at_fermi_level_percent": 80, "list_of_orders": [{"order": "the ground state's order (spins opposed in all of the Mn1–Mn2 pairs at 3.74 Å, none of the Fe3–Mn3 pairs at 3.74 Å, all of the Mn1–Mn3 pairs at 3.80 Å and all at 3.83 Å)", "energy_meV_per_magnetic_atom": -12.8}, {"order": "parallel spins", "energy_meV_per_magnetic_atom": 0}, {"order": "spins opposed in all of the Mn1–Mn2 pairs at 3.74 Å, half of the Fe3–Mn3 pairs at 3.74 Å, half of the Mn1–Mn3 pairs at 3.80 Å and half at 3.83 Å", "energy_meV_per_magnetic_atom": 8.6}, {"order": "Fe opposed to Mn (spins opposed in none of the Mn1–Mn2 pairs at 3.74 Å, all of the Fe3–Mn3 pairs at 3.74 Å, none of the Mn1–Mn3 pairs at 3.80 Å and none at 3.83 Å)", "energy_meV_per_magnetic_atom": 61}, {"order": "spins opposed in all of the Mn1–Mn2 pairs at 3.74 Å, all of the Fe3–Mn3 pairs at 3.74 Å, all of the Mn1–Mn3 pairs at 3.80 Å and all at 3.83 Å", "energy_meV_per_magnetic_atom": 161}]}, "ground_state": {"method": "r²SCAN+U", "program": "dft", "energy_above_hull_meV_per_atom": 34}, "notes_on_the_results": {"notes": ["By their coarse meshes of k-points, the list's energies can be several meV off.", "Spins are opposed in all of the Mn1–Mn2 pairs at 3.74 Å and in none of the Fe3–Mn3 pairs at 3.74 Å. The pairs that O bridges at over 140° are Mn–O–Mn at 3.74 to 3.84 Å (167 to 171°), all opposed; Fe–O–Mn at 3.74 to 3.84 Å (162 to 172°), all parallel; and Fe–O–Fe at 3.75 to 3.83 Å (164 to 171°), all parallel.", "This is the lowest state found from 64 collinear starts. The list's distances and energies, per Mn or Fe atom, are from rougher runs with fewer k-points, on the structure relaxed from parallel spins. With the two compared states relaxed and with the full k-points, this state lies 14.8 meV per Mn or Fe atom below parallel spins. The list leaves out further states, from +10.2 up.", "The electrons with a U may settle in several states, and this is the lowest that a search found in this cell.", "The minority spin has a gap of 1.30 eV, with the Fermi level within 0.05 eV of its lower edge.", "The crystal comes out as a metal with its U, which suits insulators: a U favours moments, and an order of charges or orbitals that would open a gap can be missed."]}}